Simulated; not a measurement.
{"material": "amorphous Sn₇₉Si₁₃Zn₈ oxide", "family": "amorphous oxide semiconductors", "design": {"base": "Sn", "second": "Zn", "second_percent": 8, "third": "Si", "third_percent": 13, "fourth": null, "fourth_percent": 0}, "nominal_atomic_percent": {"O": 65.75, "Si": 4.45, "Sn": 27.05, "Zn": 2.74}, "method": "One cell of this glass, which learned potentials quenched from the melt and DFT then relaxed. One cell's values scatter about the glass's. Springs kept the hot anions from pairing. So fast a quench leaves more disorder than a real glass has, and the composition may really crystallise or unmix. VASP then calculated the cells in r²SCAN+rVV10 at one k-point, without spin. A cell counts as relaxed if no force is over 0.15 eV/Å. A learned potential proposes how the ions follow a strain or a field, and directions in which it slides are pinned. That can leave one cell's modulus a fifth too high. The moduli are Voigt's averages, an upper bound. Neighbours are counted within 1.32 times the cation's usual distance to its three nearest anions, and their means are over the cations. The mean bond length averages each kind of bond's median. The formation energy is from the elements' crystals and molecules, whose runs had their own cutoff and k-meshes, with no correction. The electrons' responses are plain r²SCAN's. ε∞ is from our DFT code, by perturbation theory on a 3×3×3 mesh, with the cells as VASP had relaxed them. The ions' part of κ is VASP's, with Born charges from a finite field at one k-point. The spectrum is VASP's, of independent electrons on a 3×3×3 mesh, with the empty bands raised by HSE06's shift. Tauc's line is fitted where α is 30,000 to 200,000 per cm, and no gap is given where it ends well below the cells' lowest transitions. The index is at 633 nm, from our DFT code's ε∞, with that spectrum's dispersion.", "check_against_measurements": {"summary": "Against measurements on dense films and bulk glasses of oxides and oxynitrides, this method's mean error, and its root-mean-square error in a change, were: density 1% low and 5% (45 cases); Young's modulus 18% low and 21% (29 cases); index 1% high and 3% (34 cases); dielectric constant κ 3% low and 37% (76 cases); Tauc gap 13% low and 23% (31 cases, and 1 with no value). Over amorphous materials of all sorts, they were 1% high and 2% for 50 bond lengths, and 1% high and 13% for 53 coordination numbers. No formation energy or thermal conductivity was compared. Those cases had ε∞ from VASP's finite field at one k-point, so the index and κ with our DFT code's ε∞ haven't been compared with measurements.", "properties": {"density": {"bar": "met", "least_change_taken_as_resolved": "12%"}, "Young's modulus": {"bar": "missed, with an error in a change of 21% (23% among films), against a bar of 11% and 64% for predicting no change", "least_change_taken_as_resolved": "26%"}, "refractive index": {"bar": "missed, with an error in a change of 4.1% among films, against a bar of 3.5% and 19% for predicting no change", "least_change_taken_as_resolved": "7%"}, "dielectric constant κ": {"bar": "missed, with an error in a change of 37% (45% among films), against a bar of 15% and 90% for predicting no change", "least_change_taken_as_resolved": "57%"}, "mean bond length": {"bar": "missed, with an error in a change of 2.7% among films, against a bar of 2% and 22% for predicting no change", "least_change_taken_as_resolved": "4%"}, "mean coordination number": {"bar": "missed, with an error in a change of 13% (15% among films), against a bar of 10% and 69% for predicting no change", "least_change_taken_as_resolved": "17%"}}}, "atoms_in_the_cell": {"O": 67, "Si": 5, "Sn": 27, "Zn": 3}, "density_g_per_cm3": 5.754, "youngs_modulus_gpa": 83.336, "mean_coordination": 5.343, "mean_bond_length_angstrom": 2.013, "formation_energy_ev_per_atom": -1.852, "static_dielectric_constant": 12.307, "refractive_index": 2.011, "bulk_modulus_gpa": 80.762, "shear_modulus_gpa": 31.376, "electronic_dielectric_constant": 3.873, "hse06_gap_between_levels_at_gamma_ev": 2.436, "failures": [], "structure_from_the_learned_potential": {"cubic_cell_side_angstrom": 11.015, "positions_angstrom": {"O": [[5.937, 5.234, 0.433], [5.187, 0.162, 3.0], [10.714, 10.119, 6.241], [7.934, 0.272, 6.758], [4.918, 5.614, 3.103], [1.314, 2.192, 0.065], [10.569, 1.37, 7.613], [3.429, 0.647, 10.573], [9.812, 5.074, 7.436], [7.363, 0.703, 10.1], [6.245, 9.547, 5.479], [8.802, 7.969, 6.117], [4.268, 3.537, 4.734], [6.883, 9.716, 1.578], [4.277, 6.188, 9.078], [1.23, 10.665, 9.101], [0.764, 4.848, 4.877], [0.737, 7.874, 6.099], [2.866, 9.818, 6.906], [3.754, 6.867, 6.242], [4.41, 0.844, 6.334], [3.551, 4.182, 10.588], [3.121, 10.425, 4.439], [8.104, 2.445, 7.83], [7.641, 1.113, 4.322], [8.964, 3.878, 1.61], [3.106, 9.529, 2.035], [1.496, 5.823, 7.56], [10.124, 0.593, 10.095], [6.789, 7.829, 10.599], [8.853, 9.686, 3.618], [9.174, 1.381, 1.72], [6.622, 2.821, 5.898], [2.866, 1.128, 2.396], [0.584, 3.507, 2.194], [4.081, 4.407, 7.331], [1.178, 5.759, 10.049], [0.715, 10.607, 1.036], [5.994, 7.939, 7.928], [5.242, 2.358, 8.586], [9.334, 9.443, 0.589], [2.096, 2.926, 8.391], [11.007, 7.079, 3.536], [9.323, 2.385, 5.586], [6.245, 6.197, 5.563], [2.097, 6.089, 1.573], [3.863, 3.708, 2.128], [0.469, 9.54, 3.548], [2.778, 7.238, 3.978], [7.85, 6.593, 2.011], [9.068, 5.876, 9.832], [11.011, 8.323, 8.922], [0.895, 8.032, 0.655], [10.528, 5.837, 1.127], [2.964, 8.688, 9.72], [10.702, 1.123, 3.725], [5.251, 2.319, 0.262], [10.29, 3.17, 9.801], [9.182, 4.406, 4.043], [8.38, 9.672, 8.716], [5.59, 9.927, 9.877], [5.657, 8.377, 3.331], [1.851, 1.159, 6.006], [4.473, 7.448, 0.797], [7.675, 3.625, 10.421], [6.651, 4.863, 8.403], [6.441, 3.389, 2.981]], "Si": [[7.838, 1.787, 6.06], [3.615, 10.847, 2.962], [3.052, 0.072, 5.918], [4.992, 3.92, 3.373], [0.884, 6.38, 0.472]], "Sn": [[2.609, 4.796, 8.817], [8.169, 5.373, 0.518], [3.203, 2.247, 0.825], [4.018, 5.518, 1.156], [5.717, 3.871, 9.969], [10.21, 10.72, 2.388], [0.782, 1.707, 9.167], [7.571, 9.734, 10.655], [10.937, 1.015, 5.642], [8.678, 4.165, 8.749], [10.953, 9.685, 10.456], [7.425, 9.085, 6.972], [6.343, 7.752, 1.58], [4.819, 7.111, 4.545], [4.813, 8.048, 9.708], [1.635, 8.2, 2.629], [10.454, 2.725, 0.763], [5.307, 0.851, 9.892], [1.123, 9.29, 7.568], [10.202, 8.579, 4.873], [8.802, 0.741, 8.601], [1.876, 6.303, 5.669], [5.405, 6.03, 7.335], [6.803, 10.256, 3.687], [10.791, 5.088, 3.04], [8.306, 2.724, 3.205], [4.765, 2.74, 6.525]], "Zn": [[10.002, 4.303, 5.782], [10.761, 6.363, 8.602], [2.765, 9.948, 0.103]]}}, "structure_relaxed_by_dft": {"cubic_cell_side_angstrom": 11.001, "positions_angstrom": {"O": [[5.925, 5.242, 0.449], [5.191, 0.176, 2.994], [10.709, 10.097, 6.232], [7.913, 0.272, 6.759], [4.899, 5.617, 3.109], [1.306, 2.182, 0.065], [10.561, 1.362, 7.603], [3.413, 0.669, 10.533], [9.772, 5.087, 7.407], [7.357, 0.71, 10.093], [6.241, 9.515, 5.465], [8.795, 7.959, 6.113], [4.241, 3.536, 4.741], [6.879, 9.706, 1.574], [4.266, 6.18, 9.08], [1.224, 10.65, 9.078], [0.782, 4.822, 4.859], [0.74, 7.848, 6.084], [2.881, 9.78, 6.899], [3.754, 6.864, 6.245], [4.425, 0.828, 6.357], [3.538, 4.178, 10.582], [3.139, 10.403, 4.439], [8.103, 2.449, 7.815], [7.626, 1.113, 4.319], [8.937, 3.863, 1.599], [3.115, 9.516, 2.03], [1.49, 5.799, 7.54], [10.112, 0.597, 10.096], [6.78, 7.818, 10.579], [8.849, 9.676, 3.617], [9.161, 1.368, 1.724], [6.611, 2.823, 5.894], [2.856, 1.127, 2.394], [0.587, 3.514, 2.16], [4.074, 4.404, 7.326], [1.174, 5.734, 10.038], [0.734, 10.582, 1.025], [5.981, 7.939, 7.917], [5.245, 2.362, 8.584], [9.324, 9.427, 0.587], [2.11, 2.919, 8.382], [10.99, 7.065, 3.531], [9.32, 2.374, 5.57], [6.243, 6.184, 5.557], [2.076, 6.081, 1.581], [3.843, 3.709, 2.134], [0.482, 9.52, 3.542], [2.781, 7.238, 3.973], [7.84, 6.596, 2.017], [9.051, 5.887, 9.817], [10.992, 8.301, 8.904], [0.883, 8.017, 0.647], [10.486, 5.834, 1.123], [2.945, 8.687, 9.687], [10.711, 1.12, 3.722], [5.25, 2.315, 0.281], [10.274, 3.175, 9.772], [9.172, 4.398, 4.031], [8.375, 9.661, 8.714], [5.574, 9.922, 9.868], [5.648, 8.371, 3.318], [1.867, 1.148, 6.01], [4.447, 7.446, 0.789], [7.663, 3.623, 10.412], [6.635, 4.866, 8.404], [6.419, 3.386, 2.978]], "Si": [[7.831, 1.788, 6.055], [3.618, 10.834, 2.958], [3.07, 0.057, 5.921], [4.971, 3.923, 3.378], [0.864, 6.364, 0.467]], "Sn": [[2.608, 4.793, 8.807], [8.167, 5.378, 0.522], [3.189, 2.252, 0.828], [4.0, 5.517, 1.163], [5.708, 3.874, 9.974], [10.216, 10.706, 2.387], [0.793, 1.7, 9.15], [7.561, 9.724, 10.646], [10.939, 1.006, 5.637], [8.654, 4.176, 8.733], [10.938, 9.661, 10.437], [7.421, 9.077, 6.968], [6.324, 7.736, 1.57], [4.821, 7.118, 4.547], [4.792, 8.046, 9.692], [1.644, 8.186, 2.612], [10.428, 2.712, 0.747], [5.3, 0.86, 9.892], [1.135, 9.259, 7.559], [10.194, 8.558, 4.862], [8.794, 0.751, 8.598], [1.886, 6.283, 5.652], [5.399, 6.027, 7.329], [6.803, 10.244, 3.675], [10.783, 5.081, 3.036], [8.281, 2.723, 3.201], [4.754, 2.733, 6.521]], "Zn": [[10.005, 4.287, 5.774], [10.738, 6.353, 8.57], [2.744, 9.956, 0.099]]}}, "run_times": ["melt and quench on the learned potential PET-MAD-S 1.6, 6 runs (99 to 102 atoms): 2,406 to 7,042 s each on 16 vCPUs (AMD EPYC).", "r²SCAN response to a field in our DFT code, 4 runs (99 to 102 atoms): 26 to 31 s each on one H100."]}